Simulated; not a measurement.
{"formula": "RbHoMgBr6", "space_group": "P-31c", "property": "refractive index and optical absorption", "method": {"name": "r²SCAN+rVV10 by independent particles, moved to HSE06's gap, without excitons, local fields, phonons or spin–orbit coupling", "program": "our DFT code", "known_error": "We have no test with 4f electrons held in the core, and in our tests on 54 other crystals with direct gaps over 1.2 eV, it missed the refractive index measured below the gap by 3% on average."}, "notes": ["The 4f electrons of Ho are held in the core, so every transition from or to them is missing, and the real crystal can absorb light below these onsets.", "The onsets rest on HSE06's gap, which is too narrow in such halides, and leave out excitons, which lower a real edge and so take back part of that error. In our tests on five, that gap lay from 1.5 eV under the measured edge of absorption to 0.3 above it.", "The remaining notes are on the crystal's structure and ground state.", "Ho is calculated as trivalent, with its 4f electrons held in the core, so their moment and levels are left out. Its PAW file is pslibrary's, regenerated with an added f projector that was set by agreement with VASP.", "The gap in r²SCAN+rVV10 is usually too narrow, but the 4f levels that are left out, above all Pr's and Tb's, can really lie inside a wide gap, and make the real one narrower still."], "values": {"refractive_index_at_long_wavelengths": 1.74, "electronic_permittivity": 3.02, "refractive_index_at_589_nm": 1.77, "refractive_index_at_589_nm_by_polarisation": {"across c": 1.77, "along c": 1.76}, "birefringence_at_long_wavelengths": 0.016, "birefringence_at_589_nm": 0.018, "abbe_number": 33, "onset_of_direct_absorption_at_1_per_μm_eV": 5.72, "onset_above_band_gap_eV": 0.03, "onset_of_direct_absorption_at_10_per_μm_eV": 5.87, "direct_absorption_at_589_nm_per_μm": 0, "efficiency_of_an_ideal_solar_cell_0.5_μm_thick_by_direct_absorption_percent": 0.0}, "structure": {"cell": {"a": 7.052, "c": 14.721}, "sites": [["Rb", "2b", 0, 0, 0], ["Ho", "2c", "1/3", "2/3", 0.25], ["Mg", "2d", "2/3", "1/3", 0.25], ["Br", "12i", 0.0104, 0.3774, 0.643]], "relaxed_in": "r²SCAN+rVV10", "starting_structure": "a calculated one from the Alexandria database"}, "ground_state": {"method": "r²SCAN+rVV10", "program": "our DFT code", "energy_above_hull_meV_per_atom": 22, "magnetic_order_without_4f_moments": "none"}, "notes_on_the_results": {"notes": ["Every transition is moved up by 0.70 eV, which makes the least direct gap 5.69 eV, as in HSE06. That is also its band gap.", "The transition across r²SCAN+rVV10's least direct gap, at Γ, is forbidden or nearly so: its Kane energy 2|p|²/m is under 0.01 eV. The first transition at that point whose mean Kane energy is 1 eV or more lies 0.05 eV higher.", "Some polarisation reaches 1 per μm at 5.71 eV, and at 5.83 eV all of them do, a spread of 0.12 eV. By axis, it is first reached at 5.71 eV across c and 5.83 eV along c.", "Up to 13 eV, the mean ε₂, smoothed by 0.1 eV, has peaks of 3.9 at 6.3 eV, 4.4 at 8.2 eV and 4.7 at 9.3 eV."]}, "run_times": {"this_property": ["Our DFT code, HSE06 single point with band energies (18 atoms, 12 k-points, bands at 4 k-points): 2.5 min on 16 vCPUs (Intel Xeon).", "Our DFT code, r²SCAN+rVV10 single point with independent-particle optics (18 atoms, 32 k-points, 190 bands, k·p interpolation between the k-points): 2.6 min on 4 vCPUs (Intel Xeon).", "Our DFT code, r²SCAN+rVV10 single point with independent-particle optics (18 atoms, 32 k-points, 1 k-point for the optics, 68 empty bands): 70 s on 4 vCPUs (Intel Xeon).", "Together these used 55 vCPU-minutes."]}}